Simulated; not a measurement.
{"formula": "Ba2Br3Cl", "space_group": "P-4m2", "property": "effective masses", "method": {"name": "r²SCAN+rVV10 without spin–orbit coupling or phonons, as the bare bands' conductivity masses, averaged over each edge's carriers at 300 K", "program": "The DFT code and BoltzTraP2 26.3.1", "known_error": "In our tests against HSE06 with spin–orbit coupling, r²SCAN's mean masses were 8% off for the electrons of 12 semiconductors and 13% off for the holes of nine, which were mostly too light."}, "notes": ["A carrier's mass is the harmonic mean over directions.", "The distance to the next band is the least at one k-point, among the states within 0.1 eV of the edge.", "Spin–orbit coupling splits a degenerate valence top, and can make the holes' density-of-states mass lighter.", "The remaining notes are on the crystal's structure and ground state.", "The gap of a halide in r²SCAN+rVV10 is typically 25 to 35% too narrow, by our tests."], "caution": "Some of these results are doubtful; see the notes after them.", "values": {"electron_mass_mₑ": 0.78, "electron_density_of_states_mass_mₑ": 1.7, "effective_density_of_conduction_states_at_300_K_per_cm3": 5.7e+19, "conduction_bottom_at": "Γ", "distance_to_the_next_conduction_band_eV": 0.0, "hole_mass_mₑ": 1.3, "hole_masses_by_direction_mₑ": {"in the ab plane": 0.89, "along c": 10}, "hole_density_of_states_mass_mₑ": 4.7, "effective_density_of_valence_states_at_300_K_per_cm3": 2.6e+20, "valence_top_at": "M", "distance_to_the_next_valence_band_eV": 0.0}, "structure": {"cell": {"a": 5.357, "c": 7.577}, "sites": [["Ba", "2g", 0, 0.5, 0.2562], ["Br", "1a", 0, 0, 0], ["Br", "1b", 0.5, 0.5, 0], ["Br", "1c", 0.5, 0.5, 0.5], ["Cl", "1d", 0, 0, 0.5]], "relaxed_in": "r²SCAN+rVV10", "starting_structure": "a calculated one from the Open Quantum Materials Database"}, "ground_state": {"method": "r²SCAN+rVV10", "program": "dft", "energy_above_hull_meV_per_atom": 49, "magnetic_order": "none"}, "notes_on_the_results": {"notes": ["The conduction band comes within 0.02 eV of its bottom at M too.", "Two bands meet at the conduction bottom, to within 5 meV.", "Two bands meet at the valence top, to within 5 meV.", "HSE06 puts a band edge in another valley, so the masses may differ from these."]}, "run_times": {"this_property": ["r²SCAN+rVV10 single point with band energies, 2 runs (6 atoms, 36 k-points): 5 s (bands at 1 k-point) and 13 s (bands at 39 k-points) on 4 vCPUs (Intel Xeon).", "r²SCAN+rVV10 single point with band energies, 5 runs (6 atoms, 36 k-points): from 6 s (bands at 245 k-points) to 19 s (bands at 320 k-points) on 16 vCPUs, summing to 59 s.", "BoltzTraP2, band interpolation and Boltzmann transport (6 atoms, 8 bands, 704 irreducible k-points): 19 s on 4 vCPUs (AMD EPYC).", "Together these used 18 vCPU-minutes."]}}